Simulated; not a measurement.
{"formula": "Cs2HfF6", "space_group": "P-3m1", "property": "relaxed structure and ground state", "method": {"name": "optB88-vdW", "program": "VASP 6.6.1", "in_general": "The crystal is relaxed with density functional theory in VASP, a plane-wave PAW code, using optB88-vdW, a nonlocal van der Waals functional, with spin. DFT starts from a learned potential's guess (PET-MAD or PET-OMat) where that lies near the starting structure, and from the starting structure too where the guess goes far. A few collinear magnetic orders are tried wherever a moment survives, and the relaxation keeps the starting symmetry unless such an order lowers it. All this is at 0 K, for perfectly ordered crystals, without zero-point energy, spin–orbit coupling or a Hubbard U. VASP gives the energies, forces and stresses, and our own optimiser moves the atoms and the cell, with the stress corrected for the finite cutoff."}, "structure": {"cell": {"a": 6.375, "c": 4.959}, "sites": [["Cs", "2d", "1/3", "2/3", 0.3004], ["Hf", "1a", 0, 0, 0], ["F", "6i", 0.1525, 0.8475, 0.7756]], "relaxed_in": "optB88-vdW", "starting_structure": "a measured one from the Crystallography Open Database", "before_relaxation": {"space_group": "P-3m1", "cell": {"a": 6.39, "c": 5}, "sites": [["Cs", "2d", "1/3", "2/3", 0.308], ["Hf", "1a", 0, 0, 0], ["F", "6i", 0.16, 0.84, 0.802]]}}, "values": {"volume_Å3_per_atom": 19.39, "density_g_per_cm3": 5.31, "formation_energy_eV_per_atom": -3.674, "band_gap_eV": 7.44, "least_direct_gap_eV": 7.45, "magnetic_order": "none"}, "measured": ["Measured at an unlisted temperature: a = 6.390 Å and c = 5.000 Å (Bode and Teufer, Zeitschrift für anorganische und allgemeine Chemie 283, 18, 1956; COD 1534289). The relaxed volume is 1.3% smaller. In the measured cell, the relaxed fractional coordinates put every atom within 0.16 Å of its measured place."], "notes_on_the_results": {"notes": ["Relaxed Cs₂HfF₆: space group P-3m1, 9 atoms in the primitive cell, 19.39 Å³ per atom, 5.31 g/cm³", "Neighbours: Cs has 12 F (3 at 3.09, 6 at 3.21 and 3 at 3.28 Å) [CsF₁₂ anticuboctahedron]. Hf has 6 F at 2.02 Å [HfF₆ octahedron]. F has 1 Hf at 2.02 Å and 4 Cs (1 at 3.09, 2 at 3.21 and 1 at 3.28 Å). The shortest Cs–Hf distance is 3.97 Å.", "DFT ends in this structure both from the starting structure and from a learned potential's guess.", "Formation energy: −3.674 eV per atom, from bcc Cs (space group Im-3m), hcp Hf (space group P6_3/mmc) and F₂ molecules.", "Magnetism: no moments survive from a start with parallel spins.", "Band gap (optB88-vdW): 7.44 eV, indirect, from a point near k = (0.06, 0.06, 0) to Γ. At their nearest, the two edges' k-points lie 0.13 Å⁻¹ apart. The least direct gap is 7.45 eV, at Γ. Here k is in the reciprocal axes of the conventional cell."]}, "run_times": {"this_calculation": ["VASP, optB88-vdW single point, 3 runs (9 atoms): from 49 s to 1.7 min (both of those: 36 k-points, spin-polarised, light settings) on 16 vCPUs (Intel Xeon), summing to 3.4 min.", "The learned potential PET-OMat, finite-difference Hessian to precondition DFT's relaxation, 2 runs (9 atoms): 8 to 10 s each on 4 vCPUs (Intel Xeon).", "VASP, optB88-vdW relaxation, 2 runs (9 atoms, 36 k-points): 79 s (3 steps) and 81 s (4 steps) on 16 vCPUs (AMD EPYC).", "VASP, optB88-vdW single point with band energies (9 atoms, 60 k-points, bands at 102 k-points): 1.9 min on 16 vCPUs (AMD EPYC).", "Together these used 2.1 vCPU-hours."]}}